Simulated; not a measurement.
{"formula": "Tl2SnI4", "space_group": "Cmmm", "property": "refractive index and optical absorption", "method": {"name": "r²SCAN+rVV10 by independent particles, moved to HSE06's gap, without excitons, local fields, phonons or spin–orbit coupling", "program": "dft", "known_error": "In our tests on 54 crystals with direct gaps over 1.2 eV, it missed the refractive index measured below the gap by 3% on average, while Abbe numbers were about a quarter too high, and absorption near the edge was often only half the measured."}, "notes": ["If p, d or f levels of Tl and I form a band edge, spin–orbit coupling mixes them, which can brighten a weak or forbidden transition, though not one that parity forbids, and can shrink the spread between polarisations.", "The onsets share the error of HSE06's gap. In our tests on ten halides of Tl or Pb, HSE06 without spin–orbit coupling missed the measured gap by 0.3 eV on average, either way.", "If this is a halide perovskite, its gap with the coupling is far too narrow: in our tests by 0.5 eV with germanium, and in static cubic cells by 1.1 to 2.1 with tin and 1.5 with lead.", "The remaining notes are on the crystal's structure and ground state.", "Without spin–orbit coupling, the gap in r²SCAN+rVV10 of a halide of Tl or Pb is typically about 10% too narrow.", "With spin–orbit coupling a gap in r²SCAN+rVV10 is usually too narrow, so it needn't be nearer the real one than the gap without."], "caution": "Some of these results are doubtful; see the notes after them.", "structure": {"cell": {"a": 10.121, "b": 13.722, "c": 4.631}, "sites": [["Tl", "4e", 0.25, 0.25, 0], ["Sn", "2c", 0.5, 0, 0.5], ["I", "4g", 0.2791, 0, 0], ["I", "4j", 0, 0.2661, 0.5]], "relaxed_in": "r²SCAN+rVV10", "starting_structure": "a calculated one from the Alexandria database"}, "values": {"refractive_index_at_long_wavelengths": 2.36, "electronic_permittivity": 5.56, "refractive_index_at_589_nm": 2.56, "refractive_index_at_589_nm_by_polarisation": {"along a": 2.56, "along b": 2.54, "along c": 2.58}, "birefringence_at_long_wavelengths": 0.018, "birefringence_at_589_nm": 0.034, "abbe_number": null, "onset_of_direct_absorption_at_1_per_μm_eV": 3.04, "onset_above_band_gap_eV": 0.62, "onset_of_direct_absorption_at_10_per_μm_eV": 3.38, "direct_absorption_at_589_nm_per_μm": 0, "efficiency_of_an_ideal_solar_cell_0.5_μm_thick_by_direct_absorption_percent": 4.6}, "ground_state": {"method": "r²SCAN+rVV10", "program": "dft", "energy_above_hull_meV_per_atom": 50, "magnetic_order": "none"}, "notes_on_the_results": {"notes": ["Every transition is moved up by 0.32 eV, which makes the least direct gap 2.45 eV, as in HSE06. The band gap in HSE06 is 2.42 eV, and without phonons nothing is absorbed between the two.", "The transition across r²SCAN+rVV10's least direct gap, at Γ, is weak: its Kane energy 2|p|²/m is 0.04 eV, as a mean over polarisations (0.00 along a, 0.11 along b and 0.00 along c). The first transition at that point whose mean Kane energy is 1 eV or more lies 1.17 eV higher.", "Direct absorption that is under 1 per μm, but can still matter in a thick piece, begins at the least direct gap of 2.45 eV.", "Some polarisation reaches 1 per μm at 2.87 eV, and at 3.10 eV all of them do, a spread of 0.24 eV. By axis, it is first reached at 3.06 eV along a, 3.10 eV along b and 2.87 eV along c.", "Up to 9 eV, the mean ε₂, smoothed by 0.1 eV, has peaks of 15 at 4.6 eV and 3.6 at 8.2 eV.", "The mean index rises by 0.1889 from 656 to 486 nm, for an Abbe number of 8.3, which doesn't count, since the crystal absorbs at or near those wavelengths.", "Sunlight (AM1.5G) offers 7.2 mA/cm² above the band gap of 2.42 eV, of which a film 500 nm thick on a mirror, with no reflection at its front, absorbs 2.4. With only the radiative loss of a perfect absorber with that gap, a film's efficiency would be 4.6%.", "Spin–orbit coupling, which is left out, narrows the least direct gap by 0.23 eV, and may move the onsets by as much. A solar cell's efficiency could be far from this one."]}, "run_times": {"this_property": ["HSE06 single point with band energies (7 atoms, 45 k-points, bands at 5 k-points): 18 s on 16 vCPUs (AMD EPYC).", "r²SCAN+rVV10 single point with independent-particle optics (7 atoms, 54 k-points, 107 bands, k·p interpolation between the k-points): 54 s on 4 vCPUs (AMD EPYC).", "r²SCAN+rVV10 single point with independent-particle optics (7 atoms, 54 k-points, 1 k-point for the optics, 17 empty bands): 22 s on 4 vCPUs (AMD EPYC).", "Together these used 9.9 vCPU-minutes."]}}